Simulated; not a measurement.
{"formula": "Rb3Ce2YTe6", "space_group": "C2/m", "property": "refractive index and optical absorption", "method": {"name": "r²SCAN+rVV10 by independent particles, moved to HSE06's gap, without excitons, local fields, phonons or spin–orbit coupling", "program": "dft", "known_error": "We have no test on magnets, and in our tests on 54 other crystals with direct gaps over 1.2 eV, it missed the refractive index measured below the gap by 3% on average."}, "notes": ["Spin–orbit coupling, which is left out, splits a partly filled f shell, and may change the gap and this spectrum markedly.", "The onsets share the error of HSE06's gap. We have no test on such magnets, and in our tests on 44 magnetic insulators of 3d metals HSE06 missed the measured gap by 0.7 eV on average.", "Coordinates of k are in the reciprocal axes of the conventional cell.", "The remaining notes are on the crystal's structure and ground state.", "r²SCAN leaves the 4f electron of trivalent Ce at the Fermi level, which can make an insulator a metal. A partly filled 4f shell has several states in r²SCAN, and a calculation can end in one that is up to 0.1 eV per atom above the lowest.", "r²SCAN+rVV10 can choose the wrong magnetic order, or give one to a crystal that really has none."], "caution": "Some of these results are doubtful; see the notes after them.", "values": {"refractive_index_at_long_wavelengths": 2.24, "electronic_permittivity": 5.01, "refractive_index_at_589_nm": 2.36, "refractive_index_at_589_nm_by_polarisation": {"perpendicular to the ab plane": 2.25, "along b": 2.41, "along a": 2.41}, "birefringence_at_long_wavelengths": 0.115, "birefringence_at_589_nm": 0.152, "abbe_number": null, "onset_of_direct_absorption_at_1_per_μm_eV": 3.58, "onset_above_band_gap_eV": 1.39, "onset_of_direct_absorption_at_10_per_μm_eV": 4.04, "direct_absorption_at_589_nm_per_μm": 0, "efficiency_of_an_ideal_solar_cell_0.5_μm_thick_by_direct_absorption_percent": 3.0}, "structure": {"cell": {"a": 7.986, "b": 13.833, "c": 8.832, "beta": 107.55}, "sites": [["Rb", "2a", 0, 0, 0], ["Rb", "4g", 0, 0.3307, 0], ["Ce", "4h", 0, 0.1663, 0.5], ["Y", "2d", 0, 0.5, 0.5], ["Te", "4i", 0.2445, 0, 0.7067], ["Te", "8j", 0.2308, 0.3376, 0.7056]], "relaxed_in": "r²SCAN+rVV10", "starting_structure": "a calculated one from the Alexandria database"}, "ground_state": {"method": "r²SCAN+rVV10", "program": "dft", "energy_above_hull_meV_per_atom": 2, "magnetic_order": "antiferromagnetic"}, "notes_on_the_results": {"notes": ["Every transition is moved up by 1.59 eV, which makes the least direct gap 2.65 eV, as in HSE06. The band gap in HSE06 is 2.19 eV, and without phonons nothing is absorbed between the two.", "The transition across r²SCAN+rVV10's least direct gap, at the zone-boundary point k = (0, 1, 0.5), is forbidden or nearly so: its Kane energy 2|p|²/m is under 0.01 eV. The first transition at that point whose mean Kane energy is 1 eV or more lies 1.89 eV higher.", "Direct absorption that is under 1 per μm, but can still matter in a thick piece, begins at the least direct gap of 2.65 eV.", "Some polarisation reaches 1 per μm at 2.68 eV, but from 2.71 to 3.56 eV none does, and only at 3.77 eV do they all. The first polarisation lies along b and the last perpendicular to the ab plane, 90° apart. In between, the strongest absorption falls back to 0.19 per μm, at 2.78 eV.", "Up to 10 eV, the mean ε₂, smoothed by 0.1 eV, has peaks of 9.0 at 4.6 eV and 8.1 at 6.6 eV.", "The mean index rises by 0.1037 from 656 to 486 nm, for an Abbe number of 13.1, which doesn't count, since the crystal absorbs at or near those wavelengths.", "Sunlight (AM1.5G) offers 10.8 mA/cm² above the band gap of 2.19 eV, of which a film 500 nm thick on a mirror, with no reflection at its front, absorbs 1.7 by direct transitions. With only the radiative loss of a perfect absorber with that gap, a film's efficiency would be 3.0%. With so indirect a gap a real film also absorbs with a phonon's help, as silicon does, and could be far more efficient. That is as uncertain as the absorption near the edge.", "The shift exceeds the gap that it corrects, so the strength of the absorption near the edge is uncertain. Where that absorption is strong, the index is uncertain too, even at long wavelengths. In a magnet one shift for all transitions is crude, and those within an ion's own shell, which colour many such crystals, are missing. If p, d or f levels of Te form a band edge, spin–orbit coupling mixes them, which can brighten a weak or forbidden transition, though not one that parity forbids, and can shrink the spread between polarisations. r²SCAN+rVV10 misplaces the f levels of Ce, so the transitions from or to them are unreliable.", "A weaker band lies below the main absorption, and the onset at 1 per μm may be either's.", "The remaining notes are on the crystal's structure and ground state.", "Beside the open 4f shell of trivalent Ce, the gap in r²SCAN+rVV10 usually opens at the 4f levels, and one of this size was typically a third of HSE06's in our tests."]}, "run_times": {"this_property": ["HSE06 single point with band energies (12 atoms, 3×3×3 k-mesh, bands at 8 k-points, spin-polarised): 17 min on 16 vCPUs (Intel Xeon).", "r²SCAN+rVV10 single point with independent-particle optics, 2 runs (12 atoms, 100 k-points, spin-polarised): 3.0 min (1 k-point for the optics, 51 empty bands) and 37 min (107 empty bands, k·p interpolation between the k-points) on 16 vCPUs (Intel Xeon).", "Together these used 15 vCPU-hours."]}}